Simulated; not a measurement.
{"material": "amorphous SiO₂/largely crystalline HfO₂ with an oxide layer of 50% Gd and 50% Ta", "family": "dipole layers between amorphous silica and largely crystalline hafnia", "design": {"dopant": "Gd", "codopant": "Ta", "share": 50}, "added_cations_1e14_per_cm2": {"Gd": 3.63, "Ta": 3.63}, "method": "Learned potentials made this structure. NEP89 quenched the two films, and PET-MAD relaxed them, and then, with every mass set to 25 u, melted the middle of the stack at 5000 K, held it at 3200 K for 4.5 ps, cooled it to 1400 K in 9 ps and then to 100 K, and relaxed it. r²SCAN in VASP at 420 eV (PAW, Γ point, dipole correction) then relaxed it for up to 12 steps, towards 0.12 eV/Å. Atoms tagged 0 stayed where the potentials put them, and those tagged 2 moved as one body. A threshold shift is the vacuum step of a blank, which is the same stack with a layer of HfO₂, less this stack's. The learned potential is poor for open 4f shells, so it melted Y in place of Gd, and only the DFT relaxation tells the two apart. There Gd is trivalent, with its 4f electrons held in the core, so their levels are left out of the gap. Our DFT code has no PAW file of Eu, Gd or Yb with 4f in the core, so VASP calculated these cells. The undoped ones are our DFT code's.", "check_against_measurements": "This method missed its check: for six elements, differences between mean shifts were 0.32 V off, where 0.25 was allowed and predicting no change gives 0.44. That supports a large change's direction, and not its size. The other quantities are unchecked. Measured with Gd alone, in other stacks: about −0.35 V from a cap of unknown dose, though +0.11 V without the gate's silicon overlayer (Caraveo-Frescas et al., Applied Physics Letters, 2012).", "limits": "There is no silicon channel, gate metal or fixed charge, and the layer was put at the interface by hand. The potentials have no explicit long-range electrostatics. PET-MAD's energies favour large dipoles more than r²SCAN's do, so it probably exaggerates differences between layers. The slab's free faces can set its gap. The melt's height is fixed by an assumed volume for each oxide, which the added thickness mostly repeats.", "note": "This is one small glass. Its step scatters from glass to glass by 0.6 to 1.2 V, depending on the layer, so only the mean of many is a prediction. A state's shares are of its weight inside VASP's PAW spheres, and another division would give other shares.", "zero_of_the_shifts": "The blank only adds HfO₂ to HfO₂, which should shift nothing, yet its vacuum step lies 0.26 ± 0.05 V from that of the stack with no layer, for an unknown cause. So the zero of these shifts is unsure by about that much, and those from the blank were mostly more negative than the measured ones. This layer's mean shift is negative from the blank and positive from the stack with no layer, so the calculation doesn't show which way it moves a threshold.", "threshold_shift_of_all_cells_V": {"mean": -0.164, "standard_error": 0.07, "cells": 128, "mean_from_the_stack_with_no_layer": 0.1}, "r2SCAN": {"vacuum_step_hafnia_less_silica_eV": -0.452, "slab_gap_eV": 3.727, "highest_filled_state_shares": {"O": 0.93, "Si": 0.0, "Hf": 0.05, "Gd": 0.01, "Ta": 0.0}, "lowest_empty_state_shares": {"O": 0.15, "Si": 0.01, "Hf": 0.02, "Gd": 0.06, "Ta": 0.76}, "threshold_shift_V": -1.547, "largest_force_left_eV_per_angstrom": 0.291, "dopants": {"Gd": {"effective_coordination_number": 5.12, "oxygen_bond_angstrom": 2.275, "share_of_its_oxygens_on_Si": 0.39, "share_of_its_oxygens_on_Hf": 0.39}, "Ta": {"effective_coordination_number": 4.66, "oxygen_bond_angstrom": 1.914, "share_of_its_oxygens_on_Si": 0.39, "share_of_its_oxygens_on_Hf": 0.33}}, "Si_O_Si_bridges": 41, "oxygens_on_one_Si": 14, "O_O_bonds": 0}, "HSE06_on_that_structure": {"slab_gap_eV": 4.757}, "structure_from_the_learned_potentials": {"cell_angstrom": [10.5, 10.5, 29.0], "elements": "O O O O Si O O Si O O O Si O O Si O O Si O O O O O O O O O O Si O Si O Si O O Si O Si O O O O Si O Si O O Si O O Si Si Si O O Si O O O O O Si Si O Si Si O Si Si Si O O O O O O O O O O O Hf Hf O Hf Hf O O O O O O O O O O O O O Hf O Hf O Hf O O O Hf O O O O Hf O O O O O Hf O Hf O Hf Hf Hf Hf Hf Hf Hf Hf O O O Hf Hf O O Hf O O O Hf O Hf O O O Gd Ta O Gd O O Gd O Ta O Ta O O O O O O O Ta Gd O", "tags": "101111010100111100110011010010011000100010010101010101110000000101001001112111112221212111222121222222121211122211112212112111112122122222221112111111111111111111111111", "positions_angstrom": [[0.887, 1.554, 9.927], [8.316, 8.392, 5.26], [4.611, 3.884, 11.425], [4.264, 3.884, 14.417], [0.524, 3.02, 10.485], [8.867, 2.082, 14.082], [6.318, 6.711, 5.081], [3.396, 2.887, 10.896], [1.421, 1.264, 5.335], [6.254, 0.57, 10.096], [6.534, 1.057, 5.76], [5.37, 5.598, 5.773], [4.078, 9.626, 10.012], [4.424, 5.5, 9.573], [1.91, 7.722, 12.574], [10.475, 2.795, 11.991], [9.181, 1.003, 5.401], [1.27, 0.757, 8.632], [2.961, 8.605, 13.511], [7.948, 1.967, 11.626], [0.269, 9.429, 5.536], [5.67, 9.144, 5.568], [8.516, 4.347, 12.492], [3.161, 7.558, 8.611], [2.613, 5.385, 7.376], [6.754, 5.558, 10.861], [7.86, 4.992, 7.937], [8.038, 2.604, 7.118], [5.116, 5.389, 11.044], [3.978, 0.631, 5.536], [2.709, 4.539, 5.992], [9.124, 5.887, 10.155], [2.728, 8.705, 9.675], [3.137, 3.019, 6.289], [5.168, 0.045, 7.833], [8.206, 8.943, 8.16], [1.552, 9.715, 9.195], [0.126, 0.5, 5.919], [1.202, 4.577, 5.4], [2.591, 0.856, 7.705], [2.037, 3.694, 10.428], [9.595, 8.329, 7.582], [6.825, 8.054, 5.842], [4.876, 6.544, 12.14], [2.78, 1.459, 6.204], [3.99, 1.831, 9.78], [8.992, 4.563, 5.598], [8.27, 5.617, 11.535], [10.44, 6.802, 5.607], [7.278, 9.994, 12.331], [10.389, 5.257, 6.08], [0.612, 9.865, 16.458], [3.793, 6.082, 8.217], [6.033, 2.169, 14.763], [9.823, 3.606, 9.567], [6.785, 0.859, 11.587], [3.939, 5.173, 5.104], [8.042, 10.459, 7.595], [7.034, 8.044, 7.471], [0.086, 0.824, 7.531], [4.993, 6.322, 7.174], [9.786, 8.22, 5.966], [7.77, 4.099, 6.588], [7.97, 8.761, 9.727], [9.235, 4.966, 8.807], [4.802, 0.445, 9.368], [6.305, 4.276, 5.929], [5.329, 0.082, 6.21], [8.975, 2.771, 12.62], [7.97, 1.132, 6.483], [10.423, 5.112, 7.715], [2.317, 7.941, 11.026], [6.899, 0.428, 19.501], [9.983, 3.724, 20.351], [5.69, 7.175, 23.865], [10.115, 7.204, 20.223], [4.419, 3.76, 20.203], [5.125, 3.56, 17.189], [4.539, 10.487, 20.329], [7.114, 7.078, 19.968], [8.453, 1.924, 22.102], [1.733, 8.92, 23.491], [4.319, 0.172, 22.392], [10.263, 9.516, 17.824], [9.567, 3.674, 22.391], [6.012, 5.481, 19.825], [5.731, 5.418, 21.908], [1.616, 2.987, 18.741], [1.192, 7.019, 17.777], [6.887, 3.652, 19.561], [8.132, 7.17, 23.917], [2.88, 0.171, 23.915], [3.204, 5.422, 22.103], [0.42, 8.725, 15.32], [0.44, 7.173, 23.863], [0.135, 0.768, 15.853], [5.69, 3.671, 23.866], [0.482, 8.92, 21.906], [2.881, 3.671, 23.919], [1.732, 5.421, 23.491], [8.132, 0.171, 23.915], [6.985, 8.92, 23.492], [8.157, 8.634, 14.767], [1.733, 1.919, 23.491], [1.59, 0.39, 19.658], [0.481, 5.422, 21.905], [9.617, 0.071, 20.152], [0.508, 8.963, 19.738], [4.545, 7.201, 20.267], [3.204, 1.923, 22.102], [8.455, 8.921, 22.102], [8.452, 5.422, 22.101], [0.658, 5.473, 16.549], [4.639, 8.841, 18.139], [2.406, 8.56, 19.408], [10.024, 5.001, 18.022], [8.131, 3.673, 23.918], [5.731, 1.913, 21.909], [3.211, 7.035, 18.28], [0.48, 1.912, 21.907], [3.496, 9.35, 15.237], [2.477, 5.445, 19.406], [6.983, 1.92, 23.493], [5.977, 8.729, 19.774], [3.299, 10.414, 18.776], [0.454, 5.432, 19.69], [0.247, 1.967, 19.695], [3.338, 3.814, 18.352], [4.318, 3.672, 22.395], [5.735, 2.086, 19.791], [2.881, 7.171, 23.916], [5.732, 8.919, 21.908], [9.942, 6.205, 15.046], [9.569, 0.172, 22.39], [6.984, 5.421, 23.493], [3.204, 8.921, 22.102], [0.44, 3.673, 23.861], [4.319, 7.173, 22.392], [5.691, 0.172, 23.864], [0.44, 0.172, 23.863], [7.97, 0.727, 16.444], [8.374, 10.484, 18.25], [9.52, 1.877, 18.062], [9.569, 7.172, 22.39], [0.359, 8.226, 12.721], [5.467, 9.372, 15.226], [0.24, 3.539, 15.838], [3.884, 6.038, 14.26], [6.111, 3.869, 15.734], [2.232, 9.918, 16.825], [6.802, 8.159, 11.323], [7.894, 3.576, 16.22], [3.014, 2.148, 12.285], [6.046, 7.638, 16.593], [4.112, 1.751, 18.497], [4.288, 2.116, 13.728], [2.061, 6.236, 13.162], [9.673, 7.775, 14.163], [5.511, 1.232, 12.515], [6.013, 5.741, 15.288], [5.089, 6.025, 18.085], [2.646, 4.997, 16.778], [3.738, 7.478, 16.061], [8.346, 6.973, 12.443], [7.308, 8.801, 18.026], [9.438, 2.314, 16.122], [7.135, 0.146, 14.574], [3.493, 0.89, 14.794]]}, "structure_after_r2SCAN": {"cell_angstrom": [10.5, 10.5, 29.0], "elements": "O O O O Si O O Si O O O Si O O Si O O Si O O O O O O O O O O Si O Si O Si O O Si O Si O O O O Si O Si O O Si O O Si Si Si O O Si O O O O O Si Si O Si Si O Si Si Si O O O O O O O O O O O Hf Hf O Hf Hf O O O O O O O O O O O O O Hf O Hf O Hf O O O Hf O O O O Hf O O O O O Hf O Hf O Hf Hf Hf Hf Hf Hf Hf Hf O O O Hf Hf O O Hf O O O Hf O Hf O O O Gd Ta O Gd O O Gd O Ta O Ta O O O O O O O Ta Gd O", "tags": "101111010100111100110011010010011000100010010101010101110000000101001001112111112221212111222121222222121211122211112212112111112122122222221112111111111111111111111111", "positions_angstrom": [[0.908, 1.594, 9.907], [8.316, 8.392, 5.26], [4.631, 3.908, 11.421], [4.299, 4.074, 14.318], [0.571, 3.074, 10.448], [8.771, 2.316, 13.901], [6.318, 6.711, 5.081], [3.437, 2.908, 10.83], [1.421, 1.264, 5.335], [6.233, 0.551, 10.099], [6.534, 1.057, 5.76], [5.37, 5.598, 5.773], [4.066, 9.646, 10.015], [4.366, 5.439, 9.553], [1.697, 8.009, 12.565], [10.516, 2.96, 11.957], [9.181, 1.003, 5.401], [1.27, 0.757, 8.632], [2.664, 9.069, 13.377], [8.022, 2.151, 11.385], [0.269, 9.429, 5.536], [5.67, 9.144, 5.568], [8.482, 4.536, 12.355], [3.187, 7.564, 8.639], [2.613, 5.385, 7.376], [6.676, 5.673, 10.765], [7.86, 4.992, 7.937], [8.038, 2.604, 7.118], [5.064, 5.446, 11.027], [3.978, 0.631, 5.536], [2.709, 4.539, 5.992], [9.106, 5.968, 10.08], [2.705, 8.71, 9.689], [3.137, 3.019, 6.289], [5.168, 0.045, 7.833], [8.206, 8.943, 8.16], [1.546, 9.723, 9.182], [0.126, 0.5, 5.919], [1.202, 4.577, 5.4], [2.591, 0.856, 7.705], [2.086, 3.73, 10.363], [9.595, 8.329, 7.582], [6.825, 8.054, 5.842], [4.746, 6.614, 12.076], [2.78, 1.459, 6.204], [4.038, 1.888, 9.686], [8.992, 4.563, 5.598], [8.181, 5.804, 11.417], [10.44, 6.802, 5.607], [7.469, 10.159, 12.215], [10.389, 5.257, 6.08], [0.422, 10.204, 16.232], [3.793, 6.082, 8.217], [5.962, 2.364, 14.834], [9.842, 3.63, 9.552], [6.897, 1.008, 11.499], [3.939, 5.173, 5.104], [8.042, 10.459, 7.595], [7.034, 8.044, 7.471], [0.086, 0.824, 7.531], [4.993, 6.322, 7.174], [9.786, 8.22, 5.966], [7.77, 4.099, 6.588], [7.919, 8.769, 9.711], [9.235, 4.966, 8.807], [4.79, 0.465, 9.35], [6.305, 4.276, 5.929], [5.329, 0.082, 6.21], [8.966, 2.982, 12.453], [7.97, 1.132, 6.483], [10.423, 5.112, 7.715], [2.246, 7.983, 11.035], [6.648, 1.126, 19.137], [9.645, 4.238, 20.062], [5.435, 7.73, 23.573], [9.987, 7.703, 19.879], [4.155, 4.348, 19.93], [5.255, 3.808, 17.332], [4.291, 11.029, 20.017], [6.828, 7.605, 19.584], [8.198, 2.478, 21.811], [1.478, 9.475, 23.2], [4.064, 0.727, 22.1], [10.07, 9.933, 17.612], [9.312, 4.228, 22.1], [5.73, 6.005, 19.589], [5.476, 5.973, 21.617], [1.353, 3.797, 18.724], [1.422, 7.599, 16.704], [6.69, 4.241, 19.535], [7.877, 7.724, 23.626], [2.626, 0.726, 23.624], [2.949, 5.977, 21.812], [-0.091, 9.228, 15.038], [0.185, 7.728, 23.572], [0.176, 1.205, 15.687], [5.435, 4.226, 23.575], [0.228, 9.474, 21.615], [2.626, 4.226, 23.628], [1.477, 5.976, 23.2], [7.877, 0.726, 23.624], [6.73, 9.475, 23.201], [7.728, 8.684, 14.663], [1.478, 2.474, 23.2], [1.361, 0.944, 19.369], [0.226, 5.977, 21.613], [9.376, 0.622, 19.913], [0.279, 9.52, 19.541], [4.316, 7.791, 19.987], [2.949, 2.477, 21.811], [8.2, 9.475, 21.811], [8.197, 5.977, 21.81], [0.608, 5.903, 16.115], [4.431, 9.387, 17.852], [2.089, 9.06, 19.029], [9.966, 5.786, 17.652], [7.876, 4.228, 23.627], [5.476, 2.468, 21.618], [3.052, 7.665, 17.882], [0.225, 2.467, 21.616], [3.384, 9.704, 15.063], [2.175, 6.128, 18.912], [6.728, 2.474, 23.202], [5.708, 9.278, 19.497], [3.051, 10.937, 18.489], [0.241, 5.821, 19.432], [0.07, 2.529, 19.476], [3.153, 4.418, 18.076], [4.063, 4.227, 22.104], [5.477, 2.722, 19.422], [2.626, 7.726, 23.625], [5.477, 9.474, 21.617], [9.727, 6.512, 14.74], [9.314, 0.727, 22.098], [6.729, 5.976, 23.202], [2.949, 9.476, 21.81], [0.186, 4.228, 23.569], [4.064, 7.728, 22.101], [5.436, 0.727, 23.573], [0.185, 0.726, 23.572], [8.025, 1.081, 16.216], [8.203, 11.018, 18.085], [9.441, 2.37, 17.827], [9.314, 7.727, 22.098], [0.129, 8.456, 12.51], [5.342, 9.809, 14.996], [0.159, 3.955, 15.497], [3.696, 6.178, 14.36], [6.059, 4.122, 15.722], [2.054, 10.218, 16.555], [6.564, 8.393, 11.258], [7.867, 3.917, 16.022], [3.08, 2.106, 12.172], [6.106, 8.069, 16.284], [3.625, 2.332, 18.24], [4.336, 2.321, 13.654], [1.838, 6.603, 13.334], [9.353, 8.063, 13.921], [5.713, 1.41, 12.534], [5.927, 5.968, 15.252], [4.658, 6.302, 17.876], [2.577, 5.167, 16.25], [3.856, 7.868, 15.813], [8.164, 7.174, 12.295], [7.109, 9.393, 17.838], [9.43, 2.671, 15.875], [7.11, 0.424, 14.418], [3.392, 1.241, 14.748]]}, "run_times": ["melt and quench of 2 cells with the learned potential PET-MAD, 64 runs (168 atoms): 2,312 to 5,656 s each on 4 vCPUs (AMD EPYC, Intel Xeon).", "r²SCAN relaxation in VASP, 128 runs (168 atoms): 1,260 to 5,704 s each on 16 vCPUs (AMD EPYC, Intel Xeon).", "HSE06 single point in VASP, 4 runs (168 atoms): 2,047 to 4,325 s each on 16 vCPUs (AMD EPYC)."]}